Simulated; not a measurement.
{"formula": "Sc8MnZn2", "space_group": "C2/m", "property": "magnetic ground state among collinear orders", "method": {"name": "r²SCAN", "program": "dft", "known_error": "On metals of V to Ni other than oxides and halides in our tests, it told rightly whether a magnet has a net moment or is an antiferromagnet in 82 of 96, made strong magnets' net moments 14% too large on average, and gave moments to 13 of 22 that have no magnetic order. Its competing phases and elements may have used any of our builds. Put on one zero, their energies agreed within 0.13 meV per atom in nine of ten, but about one magnetic run in fifty ended in another state."}, "notes": ["The moments are spins alone, and a site's is that within a sphere whose radius is about 0.4 of its atom's shortest bond.", "A label such as Sc1 counts that element's sites, in the structure's order.", "Plain r²SCAN's moments in the antiferromagnetic metals that we tested were about right where the measured ones are large, but 1 to 2 μB too high where those are about 2 μB or less. Plain r²SCAN also gives moments, small or large, to many metals that have no magnetic order."], "caution": "Some of these results are doubtful; see the notes after them.", "structure": {"cell": {"a": 16.041, "b": 4.83, "c": 6.49, "beta": 110.33}, "sites": [["Sc", "4i", 0.0934, 0, 0.4545], ["Sc", "4i", 0.1666, 0, 0.9629], ["Sc", "4i", 0.3097, 0, 0.7103], ["Sc", "4i", 0.4754, 0, 0.2239], ["Mn", "2a", 0, 0, 0], ["Zn", "4i", 0.3182, 0, 0.3038]], "relaxed_in": "r²SCAN", "starting_structure": "a calculated one from the Alexandria database"}, "values": {"magnetic_order": "antiferromagnetic", "kind_of_order_is_decided_in_this_method": true, "net_moment_μB_per_formula_unit": 0.0, "site_moments_μB": {"Sc1": [0.13, -0.13], "Sc2": [0.13, -0.13], "Mn": [3.57, -3.57]}, "list_of_orders": [{"order": "the ground state's order (spins opposed in all of the Mn–Mn pairs at 4.83 Å, none at 6.49 Å and half at 8.38 Å)", "energy_meV_per_magnetic_atom": -48}, {"order": "spins opposed in none of the Mn–Mn pairs at 4.83 Å, none at 6.49 Å and all at 8.38 Å", "energy_meV_per_magnetic_atom": -13.2}, {"order": "spins opposed in all of the Mn–Mn pairs at 4.83 Å, all at 6.49 Å and half at 8.38 Å", "energy_meV_per_magnetic_atom": -5.5}, {"order": "parallel spins", "energy_meV_per_magnetic_atom": 0}]}, "ground_state": {"method": "r²SCAN", "program": "dft", "energy_above_hull_meV_per_atom": 61}, "notes_on_the_results": {"notes": ["By their coarse meshes of k-points, the list's energies can be several meV off.", "Spins are opposed in all of the Mn–Mn pairs at 4.83 Å and in none at 6.49 Å. The spins form alternating (110) layers, 4.6 Å apart.", "This is the lowest state found from 11 collinear starts. The list's distances and energies, per Mn, are from rougher runs with fewer k-points, on one structure close to the final one. With the two compared states relaxed and with the full k-points, this state lies 45 meV per Mn below parallel spins. The list leaves out further states, from +39 up."]}}